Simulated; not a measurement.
{"formula": "K3In2RhO6", "space_group": "C2/m", "property": "spin–orbit splittings at the band edges", "method": {"name": "r²SCAN with spin–orbit coupling", "program": "dft", "known_error": "In our tests on 11 semiconductors with no atom heavier than tellurium, r²SCAN's split-off energies were typically 5% under the measured ones (in Carrier and Wei, arXiv:cond-mat/0403409), while its gaps are usually too narrow, and its spin splittings have had only one test against measurement (Sakano et al., arXiv:1205.3005)."}, "notes": ["The bands, and so the gap, were made self-consistent with spin–orbit coupling, with no atom moved.", "The crystal has an inversion, which with time reversal keeps every level twofold, so no band's spins are split.", "Coordinates of k are in the reciprocal axes of the conventional cell.", "The remaining notes are on the crystal's structure and ground state.", "The gap of an oxide of Zn, Cd, In or tetravalent Sn in r²SCAN is often half the real one."], "structure": {"cell": {"a": 5.66, "b": 9.802, "c": 6.278, "beta": 107.47}, "sites": [["K", "2a", 0, 0, 0], ["K", "4g", 0, 0.3356, 0], ["In", "4h", 0, 0.1668, 0.5], ["Rh", "2d", 0, 0.5, 0.5], ["O", "4i", 0.241, 0, 0.6808], ["O", "8j", 0.22, 0.3404, 0.6814]], "relaxed_in": "r²SCAN", "starting_structure": "a calculated one from the Alexandria database"}, "values": {"r²SCAN_gap_without_the_coupling_eV": 2.14, "r²SCAN_gap_with_the_coupling_eV": 2.11, "valence_top_at": "zone-boundary point k = (0.5, 0.5, 0)", "conduction_bottom_at": "Γ", "valence_spin_splitting_meV": 0, "valence_spin_splitting_coefficient_α_eV_Å": 0, "conduction_spin_splitting_meV": 0, "conduction_spin_splitting_coefficient_α_eV_Å": 0}, "ground_state": {"method": "r²SCAN", "program": "dft", "energy_above_hull_meV_per_atom": 13, "magnetic_order": "none"}, "notes_on_the_results": {"notes": ["Without the coupling, neither edge is a threefold level that lies clear of the other bands, so no split-off energy is given."]}, "run_times": {"this_property": ["r²SCAN+SOC single point with band energies (12 atoms, 63 k-points, with a search for the band edges over many further k-points): 27 s on 16 vCPUs (Intel Xeon)."]}}